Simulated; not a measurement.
{"formula": "Ti3MoCo2", "space_group": "P4/mmm", "property": "magnetic ground state among collinear orders", "method": {"name": "r²SCAN", "program": "dft", "known_error": "On metals of V to Ni other than oxides and halides in our tests, it told rightly whether a magnet has a net moment or is an antiferromagnet in 82 of 96, made strong magnets' net moments 14% too large on average, and gave moments to 13 of 22 that have no magnetic order. Its competing phases and elements may have used any of our builds. Put on one zero, their energies agreed within 0.13 meV per atom in nine of ten, but about one magnetic run in fifty ended in another state."}, "notes": ["The moments are spins alone, and a site's is that within a sphere whose radius is about 0.4 of its atom's shortest bond.", "A label such as Ti1 counts that element's sites, in the structure's order.", "r²SCAN puts the magnetic metals Cr, Fe and Co too low in energy beside many of their compounds, so one that has been made can seem unstable, most of all where that element is among its competing phases.", "Plain r²SCAN's moments in the antiferromagnetic metals that we tested were about right where the measured ones are large, but 1 to 2 μB too high where those are about 2 μB or less. Plain r²SCAN also gives moments, small or large, to many metals that have no magnetic order."], "caution": "Some of these results are doubtful; see the notes after them.", "structure": {"cell": {"a": 3.062, "c": 9.047}, "sites": [["Ti", "1a", 0, 0, 0], ["Ti", "2g", 0, 0, 0.3275], ["Mo", "1d", 0.5, 0.5, 0.5], ["Co", "2h", 0.5, 0.5, 0.1575]], "relaxed_in": "r²SCAN", "starting_structure": "a calculated one from the Alexandria database"}, "values": {"magnetic_order": "antiferromagnetic", "kind_of_order_is_decided_in_this_method": true, "net_moment_μB_per_formula_unit": 0.0, "site_moments_μB": {"Ti1": [0.4, -0.4], "Ti2": [0.17, -0.17], "Co": [1.3, -1.3]}, "list_of_orders": [{"order": "the ground state's order (spins opposed in none of the Co–Co pairs at 2.89 Å, none at 3.05 Å and all at 6.24 Å)", "energy_meV_per_magnetic_atom": -4.2}, {"order": "parallel spins", "energy_meV_per_magnetic_atom": 0}, {"order": "spins opposed in all of the Co–Co pairs at 2.89 Å, none at 3.05 Å and all at 6.24 Å", "energy_meV_per_magnetic_atom": 15.7}, {"order": "spins opposed in all of the Co–Co pairs at 2.89 Å, none at 3.05 Å and none at 6.24 Å", "energy_meV_per_magnetic_atom": 16.1}]}, "ground_state": {"method": "r²SCAN", "program": "dft", "energy_above_hull_meV_per_atom": 37}, "notes_on_the_results": {"notes": ["By their coarse meshes of k-points, the list's energies can be several meV off.", "Spins are parallel out to 6.12 Å, and opposed in all of the Co–Co pairs at 6.20 Å and in none at 6.76 Å. The spins form (001) layers 2.9 to 6.2 Å apart, two up and two down.", "This is the lowest state found from 15 collinear starts. The list's distances and energies, per Co, are from rougher runs with fewer k-points, on the structure relaxed from parallel spins. With the two compared states relaxed and with the full k-points, this state lies 7.4 meV per Co below parallel spins. The list leaves out further states, from +59 up."]}}